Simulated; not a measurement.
{"formula": "HfTi2NiCu2Al3", "space_group": "Amm2", "property": "plasma frequency and Fermi velocity", "method": {"name": "r²SCAN", "program": "The DFT code and BoltzTraP2 26.3.1", "known_error": "In our tests on 28 metals, its plasma frequencies missed the measured ones by 13% in the median and were mostly too high, most of all in the magnets Fe and FeSn, at 1.7 and 2.6 times the measured."}, "notes": ["BoltzTraP2 interpolated the bands from 621 irreducible k-points. The sums over the Fermi surface are at 300 K, without spin–orbit coupling. The plasma frequency is Drude's, unscreened. All electrons are taken to have one mean free path λ, which isn't calculated. Correlations that make electrons heavier are left out."], "structure": {"cell": {"a": 3.854, "b": 10.999, "c": 6.324}, "sites": [["Hf", "2a", 0, 0, 0], ["Ti", "4d", 0, 0.2058, 0.3816], ["Ni", "2a", 0, 0, 0.5782], ["Cu", "4e", 0.5, 0.1692, 0.0871], ["Al", "2b", 0.5, 0, 0.3417], ["Al", "4e", 0.5, 0.1243, 0.7072]], "relaxed_in": "r²SCAN", "starting_structure": "a calculated one from the Open Quantum Materials Database"}, "values": {"plasma_frequency_eV": 2.44, "rms_fermi_velocity_1e5_m_per_s": 2.91, "resistivity_times_mean_free_path_1e-16_ohm_m2": 25.5, "lowest_plasma_frequency_eV": 1.66, "highest_plasma_frequency_eV": 3.49, "resistivity_times_mean_free_path_along_best_axis_1e-16_ohm_m2": 12.9, "resistivity_times_mean_free_path_along_worst_axis_1e-16_ohm_m2": 49.9}, "ground_state": {"method": "r²SCAN", "program": "dft", "energy_above_hull_meV_per_atom": 34, "magnetic_order": "none"}, "notes_on_the_results": {"notes": ["The plasma frequency is 3.49 eV along a, 1.69 along b and 1.66 along c, with a root mean square of 2.44. On their own k-mesh, these sums have 0.40 states per eV and atom at the Fermi level.", "The resistivity times λ is 12.9 × 10⁻¹⁶ Ω m² along a, 49.1 along b and 49.9 along c, with a harmonic mean of 25.5."]}, "run_times": {"this_property": ["r²SCAN single point with band energies (9 atoms, 320 k-points, bands at 100 k-points): 30 s on 4 vCPUs (AMD EPYC).", "r²SCAN single point with band energies, 4 runs (9 atoms, 320 k-points): from 18 s (bands at 273 k-points) to 25 s (bands at 621 k-points) on 16 vCPUs (AMD EPYC), summing to 86 s.", "BoltzTraP2, band interpolation and Boltzmann transport, 3 runs (9 atoms, 7 bands): from 4 s (100 irreducible k-points) to 6 s (621 irreducible k-points) on 4 vCPUs (AMD EPYC), summing to 14 s.", "Together these used 26 vCPU-minutes."]}}